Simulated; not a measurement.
{"formula": "Ca3Zr2O7", "space_group": "Cmcm", "property": "orbital make-up of the electronic states", "method": {"name": "r²SCAN, with Löwdin's projections of the states", "program": "our DFT code", "known_error": "In our tests on 61 crystals, our DFT code and VASP agreed within 0.05 eV on a centre and 1 point on a share nine times in ten, but another choice of orbitals often changes a share by 10 to 60% of itself, and typically moves a centre by 0.1 eV, or by 0.3 for an early metal's d and 0.7 for a metal's p."}, "notes": ["Our DFT code projects the states on free atoms' orbitals, made orthogonal by Löwdin's method, and our own script averages over energy, so counts and shares are approximate.", "A shell's centre is the mean energy of the middle 80% of its filled states, over all its element's atoms, and its marks are the means around their 10% and 90% points. Its count includes its share of the bonds, so a formally empty shell has one too.", "What a shell has below the lowest energy that is counted, as in the 2s bands of N, O and F, is left out, so its count can be short.", "Energies are from the valence-band top, and states are counted down to −12 eV. A shell may have gaps between its marks, so its centre is a mean and needn't be a level. Weight in a distant band can pull a mark far out, and the centre too.", "The shares of the highest filled and the lowest empty state are means over any states that are degenerate with them. Those within 0.3 eV can differ, since a flatter band nearby can outweigh that state.", "The rest of the states lies in shells that aren't named, such as most elements' outer s, or in no orbital, as between the atoms. Most metals' empty p shells aren't projected on, so their neighbours' counts and shares take in part of that weight.", "The empty d shell of Ca is projected on for the shares, and not for the counts.", "The d shell of Ca is wide enough to take in part of the neighbours' states, so its weight in the filled states can be too high.", "The remaining notes are on the crystal's structure and ground state.", "The gap in r²SCAN is typically 20 to 30% too narrow, by our tests."], "caution": "The crystal's structure or ground state is in some doubt; see the notes after the results.", "structure": {"cell": {"a": 19.847, "b": 5.753, "c": 5.738}, "sites": [["Ca", "4c", 0, 0.2217, 0.25], ["Ca", "8g", 0.1923, 0.2435, 0.25], ["Zr", "8g", 0.1014, 0.745, 0.25], ["O", "4c", 0, 0.6296, 0.25], ["O", "8e", 0.0763, 0, 0], ["O", "8e", 0.3726, 0, 0], ["O", "8g", 0.2008, 0.8529, 0.25]], "relaxed_in": "r²SCAN", "starting_structure": "a calculated one from the Materials Project"}, "values": {"filled_shells": {"Zr 4d": {"electrons_per_atom": 1.8, "centre_eV": -2.79, "lower_mark_eV": -3.7, "upper_mark_eV": -1.4}, "O 2p": {"electrons_per_atom": 5.1, "centre_eV": -1.59, "lower_mark_eV": -3.3, "upper_mark_eV": -0.4}}, "shares_within_0.3_eV_of_the_valence_band_top_percent": {"O 2p": 94, "Ca 3d": 3, "Zr 4d": 1, "the rest": 2}, "shares_within_0.3_eV_of_the_conduction_band_bottom_percent": {"Zr 4d": 82, "Ca 3d": 9, "O 2p": 4, "the rest": 5}, "shares_of_the_highest_filled_state_percent": {"O 2p": 98, "the rest": 2}, "shares_of_the_lowest_empty_state_percent": {"Zr 4d": 79, "Ca 3d": 10, "O 2p": 2, "the rest": 8}}, "ground_state": {"method": "r²SCAN", "program": "our DFT code", "energy_above_hull_meV_per_atom": 61, "magnetic_order": "none"}, "notes_on_the_results": {"notes": ["The remaining notes are on the crystal's structure and ground state.", "Another structure of this formula, one built by analogy in space group Cmc2_1, lies 37 meV per atom below the crystal."]}, "run_times": {"this_property": ["Our DFT code, r²SCAN single point with density of states, 2 runs (24 atoms, 5×5×5 k-mesh, 10×10×10 k-mesh for the density of states): 48 to 64 s each on 16 vCPUs (AMD EPYC).", "Of these, the runs added for the analysis of the shells (methods run: r²SCAN) used 13 vCPU-minutes.", "Of these, the runs added for the analysis of the band edges (methods run: r²SCAN) used 17 vCPU-minutes.", "A calculation may also rest on runs that weren't added for it."]}}